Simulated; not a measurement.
{"formula": "CsZnVCl6", "space_group": "C2", "property": "relaxed structure and formation energy", "method": {"name": "r²SCAN+U+rVV10 (U = 1 eV on V)", "program": "dft", "known_error": "On oxides and halides with a U in our tests, it missed measured formation enthalpies by 0.03 eV per atom and volumes by 2% on average. Its competing phases and elements may have used any of our builds. Put on one zero, their energies agreed within 0.13 meV per atom in nine of ten, but about one magnetic run in fifty ended in another state."}, "notes": ["A learned potential took the relaxation's first steps, and DFT finished it. No distortion of lower symmetry was looked for, except any that an order of spins or orbitals brings, so the crystal may be unstable against one.", "The hull is built from a list of measured and predicted phases of these elements, in the same method. Most of those were relaxed by a learned potential and then loosely by DFT, which in a few left the potential's cell as it was.", "The energies of the metals with a U, and of O₂, F₂ and Cl₂, each have a shift that is fitted to measured formation enthalpies.", "A label such as Cl1 counts that element's sites, in the structure's order.", "The formation energy is relative to bcc Cs, hcp Zn, V's fitted energy and Cl₂'s fitted energy.", "Our list of phases has no other structure of this formula, so none was compared.", "Its gap is called direct or indirect in the zone of the magnetic cell, which is twice as large as the crystal's primitive cell and folds its bands.", "In our tests on five chlorides and bromides, the gap in r²SCAN with a U was up to 1.5 eV too narrow.", "r²SCAN+U+rVV10 can choose the wrong magnetic order, or give one to a crystal that really has none.", "With a U, an order of the d orbitals can distort a crystal far more than it really does."], "caution": "Some of these results are doubtful; see the notes after them.", "values": {"formation_energy_eV_per_atom": -1.629, "energy_above_hull_meV_per_atom": 46, "band_gap_eV": 1.59, "gap_is_direct": true, "least_direct_gap_eV": 1.59, "density_g_per_cm3": 2.89, "volume_Å3_per_atom": 29.45, "magnetic_order": "antiferromagnetic", "kind_of_order_is_decided_in_this_method": true, "net_moment_μB_per_formula_unit": 0.0, "dimensions_of_bonding": 3, "is_polar": true, "nearest_neighbours_Å": {"V–Cl": 2.37, "Zn–Cl": 2.43, "Cs–Cl": 3.41}, "neighbours": {"Cs": "6 Cl (4 at 3.41 and 2 at 3.43 Å)", "Zn": "6 Cl (2 at 2.43, 2 at 2.44 and 2 at 2.48 Å) [ZnCl₆ octahedron, angles 82 to 97°]", "V": "6 Cl (2 at 2.37, 2 at 2.40 and 2 at 2.41 Å) [VCl₆ octahedron, angles 83 to 97°]", "Cl1": "1 V at 2.40 Å, 1 Zn at 2.44 Å (V–Cl–Zn 97°) and 1 Cs at 3.41 Å", "Cl2": "1 V at 2.37 Å, 1 Zn at 2.48 Å (V–Cl–Zn 96°) and 1 Cs at 3.43 Å", "Cl3": "1 V at 2.41 Å, 1 Zn at 2.43 Å (V–Cl–Zn 97°) and 1 Cs at 3.41 Å"}, "shortest_distances_of_other_pairs_Å": {"Zn–V": 3.61}, "lowest_mixture_of_other_formulas": [{"formula": "Cs3V2Cl9", "space_group": "P6_3/mmc", "share_of_atoms": 0.518, "formation_energy_eV_per_atom": -1.935, "structure_is_from": "the Materials Project"}, {"formula": "ZnCl2", "space_group": "P4_2/nmc", "share_of_atoms": 0.333, "formation_energy_eV_per_atom": -1.349, "structure_is_from": "the Materials Project"}, {"formula": "VCl3", "space_group": "P-1", "share_of_atoms": 0.148, "formation_energy_eV_per_atom": -1.498, "structure_is_from": "the Materials Project"}], "energy_above_that_mixture_meV_per_atom": 46}, "structure": {"cell": {"a": 6.295, "b": 10.832, "c": 7.776, "beta": 90.59}, "sites": [["Cs", "2a", 0, 0, 0], ["Zn", "2b", 0, 0.3309, 0.5], ["V", "2b", 0, 0.6671, 0.5], ["Cl", "4c", 0.1252, 0.5015, 0.6798], ["Cl", "4c", 0.1786, 0.8114, 0.6786], ["Cl", "4c", 0.1883, 0.1801, 0.6759]], "relaxed_in": "r²SCAN+U+rVV10 (U = 1 eV on V)", "before_relaxation": {"source": "a calculated one from the Alexandria database", "space_group": "P312", "cell": {"a": 6.408, "c": 7.841}, "sites": [["Cs", "1a", 0, 0, 0], ["Zn", "1d", "1/3", "2/3", 0.5], ["V", "1f", "2/3", "1/3", 0.5], ["Cl", "6l", 0.3811, 0.0111, 0.3236]]}}, "notes_on_the_results": {"notes": ["The lowest orders that were compared lie within 1 meV per magnetic atom of each other, so in this method the crystal would order only below about 10 K, if at all, unless other pairs of spins couple more strongly.", "The crystal's relaxation began in space group P312 with 9 atoms in the primitive cell, and didn't keep that symmetry.", "Through its 6 Cl, Zn shares edges with 3 V. Through its 6 Cl, V shares edges with 3 Zn. That count leaves out Cs.", "Occupations of the d shells' natural orbitals, out of 1 for each spin, with U = 1 eV on V: V, majority 0.99 × 2, 0.30, 0.27, 0.14 and minority 0.23 × 2, 0.09, 0.07, 0.06.", "The electrons with a U may settle in several states, and this is the lowest that a search found in this cell. The orbitals with a U have less symmetry than the starting structure, and the atoms were free to follow."]}, "run_times": {"relaxation_and_ground_state": ["The learned potential PET-OMat, first guess at the structure, which DFT may not use (9 atoms): 7 s on 4 vCPUs (AMD EPYC).", "r²SCAN+U+rVV10 single point (9 atoms, 48 k-points, spin-polarised): 45 s on 4 vCPUs (Intel Xeon).", "r²SCAN+U+rVV10 search for the lowest filling of the orbitals, 3 runs (spin-polarised, light settings): from 52 s (18 atoms, 8 k-points) to 2.6 min (9 atoms, 12 k-points) on 4 vCPUs (Intel Xeon), summing to 5.4 min.", "r²SCAN+U+rVV10 single point, 13 runs: from 10 s (9 atoms, 24 k-points, light settings) to 46 s (9 atoms, 45 k-points, spin-polarised) on 4 vCPUs, summing to 4.5 min.", "r²SCAN+U+rVV10 single point, 4 runs (18 atoms, 12 k-points, spin-polarised, light settings): 6 to 10 s each on 16 vCPUs, summing to 35 s.", "r²SCAN+U+rVV10 relaxation, 6 runs (spin-polarised): from 21 s (9 atoms, 48 k-points, 6 steps) to 50 s (9 atoms, 144 k-points, 2 steps) on 16 vCPUs (Intel Xeon), summing to 3.5 min.", "r²SCAN+U+rVV10 single point with band energies, 3 runs (18 atoms, 72 k-points, spin-polarised): from 39 s (bands at 85 k-points) to 65 s (bands at 45 k-points) on 16 vCPUs, summing to 2.4 min.", "Together these used 2.5 vCPU-hours."]}}